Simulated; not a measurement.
{"formula": "Ta3Se2", "space_group": "Aem2", "property": "effective masses", "method": {"name": "r²SCAN+rVV10 without spin–orbit coupling or phonons, as the bare bands' conductivity masses, averaged over each edge's carriers at 300 K", "program": "The DFT code and BoltzTraP2 26.3.1", "known_error": "In our tests on two lead chalcogenides, of whose gaps spin–orbit coupling takes much, masses without it were about four times the measured ones or more."}, "notes": ["A carrier's mass is the harmonic mean over directions.", "The distance to the next band is the least at one k-point, among the states within 0.1 eV of the edge.", "Coordinates of k are in the reciprocal axes of the conventional cell.", "The remaining notes are on the crystal's structure and ground state.", "The ground state's band edges weren't searched for again with spin–orbit coupling, so its gap with that may be too wide. The ground state's two gaps alone don't show whether spin–orbit coupling has inverted the bands."], "caution": "Some of these results are doubtful; see the notes after them.", "values": {"electron_mass_mₑ": 0.68, "electron_masses_by_direction_mₑ": {"along c": 0.32, "along a": 1.4, "along b": 1.6}, "electron_density_of_states_mass_mₑ": 1.8, "effective_density_of_conduction_states_at_300_K_per_cm3": 5.8e+19, "conduction_bottom_at": "near k = (0.11, 0.44, 0)", "distance_to_the_next_conduction_band_eV": 0.02, "hole_mass_mₑ": 0.77, "hole_masses_by_direction_mₑ": {"along c": 0.41, "along a": 0.99, "along b": 2.3}, "hole_density_of_states_mass_mₑ": 1.9, "effective_density_of_valence_states_at_300_K_per_cm3": 6.4e+19, "valence_top_at": "near k = (0.11, 0.44, 0)", "distance_to_the_next_valence_band_eV": 0.01}, "structure": {"cell": {"a": 7.687, "b": 18.006, "c": 5.716}, "sites": [["Ta", "4c", 0.004, 0.25, 0], ["Ta", "4c", 0.337, 0.25, 0.264], ["Ta", "8d", 0.1008, 0.1157, 0.2526], ["Ta", "8d", 0.2738, 0.172, 0.7477], ["Se", "8d", 0.1741, 0.0423, 0.876], ["Se", "8d", 0.4182, 0.1159, 0.3782]], "relaxed_in": "r²SCAN+rVV10", "starting_structure": "a guess, made by putting other elements into another crystal's structure, and relaxing or resizing it with learned potentials"}, "ground_state": {"method": "r²SCAN+rVV10", "program": "dft", "energy_above_hull_meV_per_atom": 0, "magnetic_order": "none"}, "notes_on_the_results": {"notes": ["Spin–orbit coupling, which is left out, takes much of HSE06's gap, so the real masses may be far from these, and even several times lighter.", "With spin–orbit coupling HSE06 leaves little or no gap, so the real crystal may be a semimetal without these band edges.", "The remaining notes are on the crystal's structure and ground state.", "The crystal's relaxation moved far from the starting structure.", "The crystal's strongest bonds, judged by their lengths, formed layers before its relaxation, and now form a three-dimensional network.", "In r²SCAN+rVV10, a gap as narrow as this crystal's is often half the real one, or less."]}, "run_times": {"this_property": ["r²SCAN+rVV10 single point with band energies, 7 runs (20 atoms, 72 k-points): from 23 s (bands at 1 k-point) to 2.8 min (bands at 320 k-points) on 16 vCPUs (AMD EPYC), summing to 9.0 min.", "BoltzTraP2, band interpolation and Boltzmann transport (20 atoms, 7 bands, 630 irreducible k-points): 13 s on 4 vCPUs (Intel Xeon).", "Together these used 2.4 vCPU-hours."]}}